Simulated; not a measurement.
{"material": "amorphous Si₅₃B₂₂Ca₁₈Y₇ oxynitride with 30% N", "nominal_atomic_percent": {"B": 8.96, "Ca": 7.33, "N": 17.79, "O": 41.5, "Si": 21.58, "Y": 2.85}, "how_its_cells_were_made": "The learned potential PET-MAD-S 1.6 cooled 6 melts of about 101 atoms (starting temperature 4000 to 4400 K) at 110 to 120 K/ps, with its pressure corrected to DFT's, to 45% of their starting temperature, and then to 300 K in a few ps. VASP, in r²SCAN+rVV10 without spin, then relaxed each glass's atoms and volume at 0 K. Springs kept the hot anions from pairing. So fast a quench leaves more disorder than a real glass has, and the composition may really crystallise or unmix.", "caution": "Some of these results are doubtful; see the notes after them.", "cells": 6, "density": {"method": "The volume that VASP's r²SCAN+rVV10 gave after the learned potential's quench.", "known_error": "It was 4% from the measured density (root mean square) in 45 oxide glasses and dense films.", "g_per_cm3": 2.88}, "thermal_conductivity": {"method": "Calculated by the harmonic theory of Allen and Feldman, in r²SCAN+rVV10 without spin, by our plane-wave PAW DFT code. That relaxed each cell's atoms again at its volume, to 0.003 eV/Å, and found its force constants by perturbation theory, at 500 eV and Γ. They were interpolated to 4×4×4 wavevectors, with the long-ranged forces of the Born charges. A mode's diffusivity sums its couplings to the others by the heat flux, and we gave that sum's delta function a Gaussian's standard deviation of 1.5 meV, which is four spacings of the lower half of the modes. The modes have Bose–Einstein statistics, and the structure is frozen at every temperature. Anharmonicity, the long free paths of sound waves, any electrons' heat and a film's interfaces are left out.", "known_error": "It usually reads low, and it failed its check on films. For about 55 bulk oxide glasses at room temperature, it gave a median 0.8 of the measured value, and 0.65 to 1.1 for eight in ten. About a quarter of those were measured as diffusivities, which we multiplied by our own heat capacities. For 19 oxide and nitride films the median was 0.8 too, but that range was 0.5 to 1.6, and it predicted the changes between one laboratory's films no better than assuming none. In–Zn and In–Ga–Zn oxides read 0.45 to 0.75, and no oxide of Hf or Zr could be checked. Other temperatures are nearly unchecked, and the cold values can be much lower still, as Si₃N₄'s was at 100 K.", "numerical_tests": "In tests on three to fourteen oxide cells each, other k-points, a higher cutoff or HSE06 moved the value at 300 K by under 2%. Twice the atoms moved Al₂O₃'s by 2%, and SiO₂'s by −1 ± 8%. VASP's force constants, with our own sum, agreed within 3% in two cells.", "at_300_k_w_per_m_k": 0.844, "its_standard_error_over_the_cells": 0.01, "by_cell_at_300_k_w_per_m_k": {"1": 0.891, "2": 0.83, "3": 0.81, "4": 0.878, "5": 0.816, "6": 0.841}, "thermal_diffusivity_at_300_k_mm2_per_s": 0.421, "by_temperature_w_per_m_k": {"100 K": 0.412, "150 K": 0.581, "200 K": 0.698, "250 K": 0.782, "300 K": 0.844, "400 K": 0.929, "500 K": 0.981, "600 K": 1.02}}, "minimum_thermal_conductivity": {"method": "Cahill and Pohl's formula, for comparison, with the speeds of sound from Voigt's averages of VASP's r²SCAN+rVV10 elastic constants. For those a learned potential proposed how the ions follow a strain.", "known_error": "For about 75 oxides and nitrides, the value at 300 K was a median 1.0 times the measured one, and 0.7 to 1.6 for eight in ten. Such cells' Young's moduli average about a fifth under the measured ones, so the speeds are probably a tenth low.", "longitudinal_and_transverse_speeds_km_per_s": [6.49, 3.51], "at_300_k_w_per_m_k": 1.2, "at_high_temperature_w_per_m_k": 1.4}, "thermodynamics": {"method": "Our harmonic sums over the same r²SCAN+rVV10 modes of our DFT code, at constant volume.", "known_error": "They weren't checked against measurements. They leave out anharmonicity, expansion, the glass transition and the configurational entropy.", "heat_capacity_j_per_g_k": {"100 K": 0.247, "150 K": 0.39, "200 K": 0.511, "250 K": 0.612, "300 K": 0.695, "400 K": 0.822, "500 K": 0.907, "600 K": 0.965}, "vibrational_entropy_at_300_k_j_per_k_and_mole_of_atoms": 14.2, "zero_point_energy_mev_per_atom": 102.0}, "vibrations": {"method": "Our sums over the same harmonic r²SCAN+rVV10 modes and Allen–Feldman diffusivities of our DFT code, with the cells pooled. A participation ratio is 1 where all atoms share a mode's energy equally.", "known_error": "They weren't checked against measurements. In four cells of various glasses, VASP's wavenumbers agreed within about 5 cm⁻¹ (root mean square). So small a cell describes the lowest band poorly, and overstates a localised mode's participation ratio.", "columns": ["per cent of the modes", "their mean diffusivity in mm²/s", "per cent of the conductivity at 300 K", "their mean participation ratio at Γ", "per cent of the infrared intensity at Γ, by the Born charges of every cell"], "by_wavenumber_per_cm": {"0 to 100": [5.0, 0.827, 16.0, 0.24, 0.6], "100 to 200": [13.1, 0.575, 28.3, 0.34, 2.0], "200 to 300": [12.9, 0.472, 21.3, 0.41, 3.6], "300 to 400": [12.0, 0.382, 14.3, 0.44, 4.4], "400 to 500": [10.8, 0.327, 9.6, 0.42, 7.6], "500 to 600": [7.5, 0.228, 3.9, 0.33, 5.0], "600 to 700": [6.6, 0.171, 2.1, 0.25, 4.4], "700 to 800": [6.2, 0.17, 1.6, 0.25, 6.7], "800 to 900": [5.1, 0.129, 0.8, 0.16, 9.2], "900 to 1000": [6.8, 0.148, 0.9, 0.16, 18.3], "1000 to 1100": [5.7, 0.187, 0.7, 0.14, 12.9], "1100 to 1200": [3.7, 0.17, 0.3, 0.1, 8.7], "1200 to 1300": [1.8, 0.137, 0.1, 0.07, 4.6], "1300 to 1400": [1.2, 0.1, 0.0, 0.04, 4.7], "1400 to 1500": [1.1, 0.108, 0.0, 0.04, 4.2], "1500 to 1600": [0.2, 0.076, 0.0, 0.03, 1.2], "1800 to 1900": [0.1, 0.048, 0.0, 0.03, 0.9], "1900 to 2000": [0.1, 0.07, 0.0, 0.03, 0.8]}}, "dielectric_response": {"method": "Perturbation theory in r²SCAN+rVV10 by our DFT code, on a shifted 2×2×2 mesh, with the ions' part from the harmonic modes at Γ. One soft mode can dominate that part in a cell, so these are medians over every cell.", "known_error": "These weren't themselves checked against measurements. In 356 oxide cells both constants were a median 2% above those of a method in VASP, whose static constant erred by about 25% against measured oxides. That one was 1.6 to 1.8 times too high for five of nine films with much La or Zr, and only 0.4 to 0.6 of the four highest measured constants, those of Nb₂O₅, SrTa₂O₆, LaLuO₃ and a bismuth borate.", "electronic_dielectric_constant": 3.02, "static_dielectric_constant": 9.29, "mean_born_charges_e": {"B": 2.05, "Ca": 2.42, "N": -2.16, "O": -1.85, "Si": 3.21, "Y": 3.57}}, "notes_on_the_results": {"caution": ["In these cells, as last relaxed in r²SCAN+rVV10 by our DFT code, boron has only two neighbours within 2 Å at 5 of 54 sites. The learned potential's fast quench often leaves such atoms, which a real glass needn't have. In r²SCAN+rVV10, cells with them typically have a harmonic mode at 1,800 to 2,100 cm⁻¹, which cells without them lack."]}, "run_times": ["r²SCAN+rVV10 relaxation, perturbation theory with a field and Allen–Feldman sums in our DFT code, 6 runs (100 to 103 atoms): 364 to 477 s each on 16 vCPUs (AMD EPYC)."]}